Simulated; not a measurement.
{"material": "amorphous SiO₂/largely crystalline HfO₂ with an oxide layer of 75% Lu and 25% Zr", "family": "dipole layers between amorphous silica and largely crystalline hafnia", "design": {"dopant": "Lu", "codopant": "Zr", "share": 25}, "added_cations_1e14_per_cm2": {"Lu": 5.44, "Zr": 1.81}, "method": "Learned potentials made this structure. NEP89 quenched the two films, and PET-MAD relaxed them, and then, with every mass set to 25 u, melted the middle of the stack at 5000 K, held it at 3200 K for 4.5 ps, cooled it to 1400 K in 9 ps and then to 100 K, and relaxed it. r²SCAN at 500 eV (PAW, Γ point, dipole correction) then relaxed it for up to 12 steps, towards 0.12 eV/Å. Atoms tagged 0 stayed where the potentials put them, and those tagged 2 moved as one body. The undoped stacks' and crystalline oxides' values were calculated beforehand in the DFT code, with the same PAW files. A threshold shift is the vacuum step of a blank, which is the same stack with a layer of HfO₂, less this stack's.", "check_against_measurements": "This method missed its check: for six elements, differences between mean shifts were 0.32 V off, where 0.25 was allowed and predicting no change gives 0.44. That supports a large change's direction, and not its size. The other quantities are unchecked. No measured shift was compared for Lu. No measured shift was compared for Zr.", "limits": "There is no silicon channel, gate metal or fixed charge, and the layer was put at the interface by hand. The potentials have no explicit long-range electrostatics. PET-MAD's energies favour large dipoles more than r²SCAN's do, so it probably exaggerates differences between layers. The slab's free faces can set its gap. The melt's height is fixed by an assumed volume for each oxide, which the added thickness mostly repeats.", "note": "This is one small glass. Its step scatters from glass to glass by 0.6 to 1.2 V, depending on the layer, so only the mean of many is a prediction. A state's shares are as the DFT code divides it among the atoms, and another division would give other shares.", "zero_of_the_shifts": "The blank only adds HfO₂ to HfO₂, which should shift nothing, yet its vacuum step lies 0.26 ± 0.05 V from that of the stack with no layer, for an unknown cause. So the zero of these shifts is unsure by about that much, and those from the blank were mostly more negative than the measured ones. This layer's mean shift is negative from the blank and positive from the stack with no layer, so the calculation doesn't show which way it moves a threshold.", "threshold_shift_of_all_cells_V": {"mean": -0.255, "standard_error": 0.071, "cells": 127, "mean_from_the_stack_with_no_layer": 0.009}, "r2SCAN": {"vacuum_step_hafnia_less_silica_eV": -2.259, "slab_gap_eV": 3.498, "highest_filled_state_shares": {"O": 0.89, "Si": 0.04, "Hf": 0.0, "Lu": 0.07, "Zr": 0.0}, "lowest_empty_state_shares": {"O": 0.4, "Si": 0.0, "Hf": 0.59, "Lu": 0.0, "Zr": 0.0}, "threshold_shift_V": 0.633, "largest_force_left_eV_per_angstrom": 0.465, "dopants": {"Lu": {"effective_coordination_number": 5.17, "oxygen_bond_angstrom": 2.19, "share_of_its_oxygens_on_Si": 0.48, "share_of_its_oxygens_on_Hf": 0.52}, "Zr": {"effective_coordination_number": 5.48, "oxygen_bond_angstrom": 2.107, "share_of_its_oxygens_on_Si": 0.42, "share_of_its_oxygens_on_Hf": 0.5}}, "Si_O_Si_bridges": 38, "oxygens_on_one_Si": 20, "O_O_bonds": 0}, "structure_from_the_learned_potentials": {"cell_angstrom": [10.5, 10.5, 29.0], "elements": "O Si O O O O O O O O O O O Si Si Si O O Si Si O O O O Si Si O Si Si O Si O Si O O O O Si O Si Si O O O Si O O O O O Si O O O O O O O Si O Si O Si O O Si Si Si Si O O O O Hf O O O Hf O O O Hf O O Hf O O Hf Hf O O Hf O O O O Hf O O O O Hf Hf O Hf O Hf Hf O Hf O O O Hf O O Hf O O Hf O O O Hf Hf O Hf O O O O Hf Hf O O Hf O O O O O Hf O O Lu O Lu O Zr O O O Lu Lu O O O Lu O O O O Lu Zr O", "tags": "100110001110111100110010000011100110110001111101011010011110000111001100121121222111221122211111122121222221211212221121221121112212211221112221111111111111111111111", "positions_angstrom": [[9.819, 9.601, 14.774], [8.002, 7.991, 6.091], [7.133, 3.147, 7.462], [7.831, 6.691, 9.581], [0.819, 6.087, 10.272], [8.863, 3.274, 5.555], [6.727, 7.056, 5.705], [1.797, 2.548, 8.541], [5.572, 2.35, 14.592], [9.153, 6.081, 14.35], [2.636, 8.49, 9.643], [3.029, 1.208, 6.627], [0.342, 9.776, 11.893], [6.88, 1.522, 14.2], [0.842, 3.601, 11.734], [0.152, 5.9, 13.7], [7.755, 9.486, 5.43], [6.931, 1.698, 5.206], [4.69, 5.885, 11.706], [4.403, 8.783, 12.518], [6.109, 5.636, 7.838], [7.339, 0.576, 7.566], [10.497, 2.862, 10.553], [2.779, 5.827, 8.443], [5.842, 5.8, 6.25], [6.678, 1.872, 8.333], [9.803, 2.257, 8.01], [6.895, 0.259, 6.007], [4.173, 8.861, 9.541], [8.812, 4.046, 18.411], [7.535, 3.53, 19.253], [10.271, 7.116, 8.222], [10.006, 3.238, 6.692], [10.434, 4.761, 12.529], [2.172, 4.046, 10.878], [5.298, 10.439, 6.009], [3.269, 6.277, 10.989], [7.605, 1.839, 11.38], [10.113, 4.796, 7.138], [2.876, 5.554, 6.843], [8.895, 7.682, 8.881], [6.917, 1.94, 9.908], [7.948, 3.316, 11.876], [4.643, 9.454, 11.023], [9.901, 10.224, 10.632], [1.151, 2.598, 12.972], [8.03, 8.326, 7.676], [0.591, 7.355, 13.178], [1.516, 6.285, 6.258], [4.594, 4.603, 12.657], [1.522, 2.209, 14.544], [4.183, 9.732, 8.175], [6.793, 1.131, 12.624], [0.881, 2.665, 6.042], [4.234, 6.1, 6.12], [9.47, 8.76, 10.007], [2.764, 8.689, 12.727], [1.79, 0.589, 14.45], [2.245, 5.454, 9.985], [3.01, 3.944, 6.65], [10.464, 6.344, 6.799], [6.355, 4.455, 5.435], [4.367, 0.51, 7.213], [6.405, 5.15, 14.8], [0.362, 0.472, 9.561], [6.237, 6.406, 9.267], [2.219, 2.569, 6.961], [7.271, 3.165, 5.85], [0.386, 2.054, 9.201], [5.307, 7.718, 9.224], [9.401, 7.14, 5.792], [5.075, 1.674, 8.115], [1.097, 5.343, 14.867], [9.232, 10.103, 23.367], [4.032, 1.989, 20.112], [7.523, 10.019, 19.642], [5.731, 8.639, 21.973], [7.464, 8.334, 18.4], [2.231, 0.862, 21.787], [2.232, 3.387, 21.975], [7.482, 0.896, 23.742], [3.843, 8.457, 18.539], [4.587, 4.485, 16.718], [7.554, 7.275, 20.115], [7.48, 7.521, 22.263], [3.98, 6.147, 23.734], [4.057, 7.151, 20.115], [4.078, 3.085, 18.155], [2.232, 10.104, 23.368], [3.983, 8.955, 23.794], [9.23, 0.856, 21.784], [5.616, 0.543, 19.562], [7.55, 2.078, 20.003], [0.376, 9.904, 19.737], [0.808, 7.762, 16.259], [0.414, 7.213, 20.045], [4.489, 4.015, 14.545], [3.982, 0.897, 23.738], [2.232, 8.637, 21.976], [7.515, 4.746, 20.362], [5.732, 6.113, 21.781], [2.112, 5.681, 19.665], [3.981, 2.272, 22.267], [9.231, 3.382, 21.978], [5.732, 4.856, 23.363], [7.478, 3.706, 23.793], [3.98, 7.523, 22.265], [5.496, 6.33, 16.143], [7.48, 8.955, 23.79], [5.622, 5.612, 19.803], [9.188, 9.338, 17.588], [0.483, 3.704, 23.793], [6.054, 3.814, 18.701], [5.732, 10.105, 23.367], [9.233, 8.634, 21.975], [0.479, 6.145, 23.743], [9.28, 0.587, 19.623], [6.971, 7.958, 16.16], [9.235, 6.106, 21.782], [2.199, 0.672, 19.632], [2.226, 6.111, 21.784], [3.982, 3.706, 23.793], [2.24, 7.111, 18.256], [0.507, 8.416, 18.316], [0.481, 7.517, 22.268], [5.959, 6.652, 18.151], [9.248, 5.795, 19.689], [2.214, 9.636, 18.139], [0.482, 8.953, 23.794], [7.481, 6.148, 23.734], [5.67, 9.381, 18.12], [2.231, 4.855, 23.366], [7.48, 2.269, 22.268], [0.43, 4.646, 19.772], [8.227, 2.428, 14.563], [0.482, 2.269, 22.267], [5.731, 3.389, 21.972], [7.161, 0.314, 15.275], [2.308, 2.021, 18.141], [0.46, 1.933, 20.087], [5.734, 0.863, 21.786], [9.232, 4.854, 23.367], [0.479, 0.894, 23.738], [3.951, 9.962, 19.943], [1.379, 7.895, 11.077], [2.834, 3.026, 14.956], [8.034, 4.332, 13.661], [4.121, 7.925, 16.541], [1.056, 9.419, 13.755], [8.754, 0.694, 11.126], [9.419, 1.506, 17.89], [5.742, 5.502, 10.518], [5.494, 9.627, 15.805], [0.417, 3.126, 18.052], [9.166, 6.923, 17.989], [4.99, 9.482, 13.831], [3.841, 4.618, 19.621], [9.25, 0.909, 15.875], [1.94, 4.718, 17.65], [5.079, 7.268, 12.463], [5.192, 1.442, 17.839], [3.805, 6.017, 14.961], [9.166, 7.8, 15.738], [2.243, 6.196, 16.249], [0.356, 2.38, 15.679]]}, "structure_after_r2SCAN": {"cell_angstrom": [10.5, 10.5, 29.0], "elements": "O Si O O O O O O O O O O O Si Si Si O O Si Si O O O O Si Si O Si Si O Si O Si O O O O Si O Si Si O O O Si O O O O O Si O O O O O O O Si O Si O Si O O Si Si Si Si O O O O Hf O O O Hf O O O Hf O O Hf O O Hf Hf O O Hf O O O O Hf O O O O Hf Hf O Hf O Hf Hf O Hf O O O Hf O O Hf O O Hf O O O Hf Hf O Hf O O O O Hf Hf O O Hf O O O O O Hf O O Lu O Lu O Zr O O O Lu Lu O O O Lu O O O O Lu Zr O", "tags": "100110001110111100110010000011100110110001111101011010011110000111001100121121222111221122211111122121222221211212221121221121112212211221112221111111111111111111111", "positions_angstrom": [[9.758, 9.67, 14.394], [8.002, 7.991, 6.091], [7.133, 3.147, 7.462], [7.831, 6.706, 9.598], [0.814, 5.99, 10.23], [8.863, 3.274, 5.555], [6.727, 7.056, 5.705], [1.797, 2.548, 8.541], [5.421, 2.268, 14.39], [9.178, 5.918, 14.188], [2.628, 8.43, 9.587], [3.029, 1.208, 6.627], [0.456, 9.766, 11.87], [6.794, 1.522, 14.019], [1.039, 3.455, 11.7], [0.179, 5.764, 13.514], [7.755, 9.486, 5.43], [6.931, 1.698, 5.206], [4.686, 5.888, 11.619], [4.365, 8.764, 12.415], [6.109, 5.636, 7.838], [7.339, 0.576, 7.566], [10.654, 2.633, 10.623], [2.779, 5.827, 8.443], [5.842, 5.8, 6.25], [6.678, 1.872, 8.333], [9.803, 2.257, 8.01], [6.895, 0.259, 6.007], [4.151, 8.834, 9.494], [8.624, 4.128, 17.849], [7.341, 3.556, 18.66], [10.271, 7.116, 8.222], [10.006, 3.238, 6.692], [10.522, 4.562, 12.42], [2.281, 3.987, 10.792], [5.298, 10.439, 6.009], [3.25, 6.271, 10.968], [7.662, 1.769, 11.289], [10.113, 4.796, 7.138], [2.876, 5.554, 6.843], [8.895, 7.682, 8.881], [6.917, 1.875, 9.884], [8.033, 3.253, 11.712], [4.602, 9.457, 10.958], [9.985, 10.18, 10.632], [1.575, 2.582, 12.969], [8.03, 8.326, 7.676], [0.486, 7.26, 13.024], [1.516, 6.285, 6.258], [4.603, 4.531, 12.482], [1.709, 2.087, 14.543], [4.183, 9.732, 8.175], [6.775, 1.086, 12.476], [0.881, 2.665, 6.042], [4.234, 6.1, 6.12], [9.501, 8.713, 10.034], [2.747, 8.559, 12.652], [2.026, 0.458, 14.482], [2.258, 5.413, 9.954], [3.01, 3.944, 6.65], [10.464, 6.344, 6.799], [6.355, 4.455, 5.435], [4.367, 0.51, 7.213], [6.309, 5.096, 14.612], [0.368, 0.366, 9.449], [6.251, 6.417, 9.244], [2.219, 2.569, 6.961], [7.271, 3.165, 5.85], [0.413, 1.963, 9.167], [5.31, 7.712, 9.208], [9.401, 7.14, 5.792], [5.075, 1.674, 8.115], [1.169, 5.232, 14.655], [9.094, 10.102, 22.838], [3.891, 2.009, 19.574], [7.368, 10.062, 19.161], [5.594, 8.639, 21.445], [7.36, 8.42, 17.881], [2.094, 0.862, 21.258], [2.094, 3.387, 21.447], [7.344, 0.896, 23.214], [3.766, 8.456, 18.097], [4.272, 4.914, 16.38], [7.504, 7.321, 19.569], [7.343, 7.52, 21.735], [3.842, 6.146, 23.206], [3.921, 7.13, 19.634], [3.731, 3.178, 17.572], [2.094, 10.104, 22.84], [3.845, 8.954, 23.266], [9.092, 0.856, 21.255], [5.46, 0.632, 19.036], [7.34, 2.121, 19.459], [0.294, 9.902, 19.258], [0.836, 7.986, 15.704], [0.301, 7.223, 19.542], [4.504, 4.075, 14.356], [3.844, 0.896, 23.21], [2.094, 8.637, 21.448], [7.312, 4.766, 19.787], [5.594, 6.113, 21.253], [1.953, 5.658, 19.184], [3.844, 2.271, 21.739], [9.094, 3.382, 21.45], [5.594, 4.856, 22.835], [7.341, 3.706, 23.265], [3.842, 7.523, 21.737], [5.456, 6.65, 15.642], [7.343, 8.954, 23.262], [5.432, 5.602, 19.255], [9.126, 9.447, 17.198], [0.345, 3.703, 23.265], [5.862, 3.819, 18.059], [5.595, 10.105, 22.838], [9.095, 8.633, 21.447], [0.341, 6.144, 23.215], [9.159, 0.556, 19.135], [7.01, 7.988, 15.762], [9.097, 6.106, 21.254], [2.078, 0.644, 19.154], [2.088, 6.111, 21.256], [3.844, 3.706, 23.264], [2.135, 7.105, 17.782], [0.428, 8.442, 17.826], [0.343, 7.517, 21.74], [5.778, 6.795, 17.688], [9.074, 5.837, 19.147], [2.155, 9.637, 17.674], [0.344, 8.953, 23.266], [7.343, 6.147, 23.206], [5.554, 9.469, 17.632], [2.093, 4.855, 22.838], [7.343, 2.269, 21.74], [0.237, 4.669, 19.295], [8.11, 2.446, 14.385], [0.344, 2.268, 21.739], [5.594, 3.388, 21.444], [7.016, 0.34, 15.131], [2.081, 1.989, 17.707], [0.305, 1.931, 19.608], [5.596, 0.862, 21.258], [9.094, 4.854, 22.838], [0.342, 0.894, 23.21], [3.866, 9.969, 19.48], [1.309, 7.862, 10.984], [2.954, 2.938, 15.19], [7.98, 4.321, 13.436], [3.968, 8.052, 16.082], [1.155, 9.268, 13.821], [8.817, 0.642, 11.093], [9.207, 1.594, 17.494], [5.758, 5.487, 10.472], [5.028, 10.258, 15.608], [0.232, 3.136, 17.632], [9.175, 6.993, 17.446], [4.915, 9.572, 13.667], [3.688, 4.591, 19.187], [9.155, 0.872, 15.544], [1.919, 4.606, 17.3], [5.124, 7.272, 12.376], [4.867, 1.423, 17.238], [3.796, 6.126, 14.434], [9.116, 7.816, 15.256], [2.395, 6.173, 15.87], [0.354, 2.287, 15.413]]}, "run_times": ["melt and quench of 2 cells with the learned potential PET-MAD, 64 runs (165 atoms): 2,137 to 4,841 s each on 4 vCPUs (AMD EPYC, Intel Xeon).", "r²SCAN relaxation, 127 runs (165 atoms): 140 to 736 s each on 16 vCPUs (AMD EPYC, Intel Xeon).", "HSE06 single point, 4 runs (165 atoms): 404 to 910 s each on 16 vCPUs (AMD EPYC, Intel Xeon)."]}